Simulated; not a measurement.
{"formula": "HfCo2Sn2", "space_group": "Pmmn", "property": "Bader charges", "method": {"name": "r²SCAN, with Bader's analysis of the density", "program": "our DFT code", "known_error": "In our tests on over 100 crystals, our DFT code's and VASP's mean charges of an element differed by 0.01 e in the median, and by about 0.3 e at most, in perchlorates, where our DFT code's match a calculation with all the electrons."}, "notes": ["Sites are numbered by element in the order of the structure's list, and are given only where an element's atoms differ by 0.05 e or more.", "A Bader charge is not an oxidation state: in a salt it's usually smaller, and in an alloy it also counts how the atoms share the space.", "Our own script averages the atoms' charges, and gives any maximum of the density on a bond between two like atoms of a non-metal or metalloid to those atoms.", "Electrons between the atoms, as in an electride, count as an atom's unless the density has a maximum there.", "The values leave out spin–orbit coupling.", "The remaining notes are on the crystal's structure and ground state.", "r²SCAN puts the magnetic metals Cr, Fe and Co too low in energy beside many of their compounds, so one that has been made can seem unstable, most of all where that element is among its competing phases. r²SCAN puts grey tin, the reference for Sn, about 0.1 eV per atom too far below white tin, the metal (against the real difference in Mehl et al., arXiv:2010.07168). So a metal's formation energy can be about 0.1 eV too high for each Sn atom, as our fit to measured intermetallics also finds, with a wide scatter. That changes its energy above the hull only where elemental Sn is a competing phase.", "r²SCAN can give a metal moments that are too large, or that the real one lacks, and can choose the wrong order."], "caution": "The crystal's structure or ground state is in some doubt; see the notes after the results.", "structure": {"origin_choice": 2, "cell": {"a": 4.309, "b": 4.365, "c": 9.263}, "sites": [["Hf", "2a", 0.25, 0.25, 0.1699], ["Co", "2b", 0.25, 0.75, 0.3284], ["Co", "2b", 0.25, 0.75, 0.9991], ["Sn", "2a", 0.25, 0.25, 0.4945], ["Sn", "2a", 0.25, 0.25, 0.8298]], "relaxed_in": "r²SCAN", "starting_structure": "a calculated one from the Alexandria database"}, "values": {"mean_charges_e": {"Hf": 1.48, "Co": -0.76, "Sn": 0.02}, "charges_of_unlike_sites_e": {"Co1": -0.79, "Co2": -0.73, "Sn1": 0.14, "Sn2": -0.11}, "mean_basin_volumes_Å3": {"Hf": 14.3, "Co": 15.2, "Sn": 21.2}}, "ground_state": {"method": "r²SCAN", "program": "our DFT code", "energy_above_hull_meV_per_atom": 92, "magnetic_order": "ferromagnetic", "kind_of_order_is_decided_in_this_method": false}, "notes_on_the_results": {"notes": ["The remaining notes are on the crystal's structure and ground state.", "The magnetic order is undecided, since the lowest states are too close to rank with confidence."]}, "run_times": {"this_property": ["Our DFT code, r²SCAN single point with Bader charges (10 atoms, 504 k-points, spin-polarised): 70 s on 16 vCPUs (AMD EPYC)."]}}